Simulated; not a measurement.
{"material": "Sc(0001) on Ru-ended RuSi(111) (caesium chloride structure)", "family": "metal films on ceramics with which they would react", "design": {"metal": "Sc(0001)", "substrate": "RuSi(111):Ru"}, "interface": "Sc(0001) on Ru-ended RuSi(111) (caesium chloride structure)", "metal_structure": "hcp", "model": "A clean film on a clean face, at 0 K. It is strained to a common cell with at least six of its atoms to a layer, and never to a smaller one or a multiple of that, even where the two lattices match, so it usually meets the face at many different sites. The work of adhesion is the work to part them, or twice the metal's surface energy if that is less. The contact angle follows from it by the Young–Dupré equation.", "method": "r²SCAN+rVV10 with PAW at 450 eV, in the DFT code. The learned potential PET-MAD searched for the face's reconstruction and the film's placing, and DFT relaxed the lowest that it found, with the ceramic's lower half held and the film's outer layers rigid. There is no dipole correction. Each material's crystal and surface energy, and an insulator's band edges, were calculated once beforehand, and aren't among this design's timed runs.", "check_against_measurements": {"summary": "This method failed its check. On 45 pairs that would react, changes in the work of adhesion were 1.3 J/m² from those of liquid drops, mostly read at second hand, where 0.45 was allowed and predicting none gives 0.94. Under half of the large changes had the right sign. The drops' works were divided by 0.78, for temperature. A real drop lies on the products of its reaction, while this film lies on the unreacted crystal. The angle was not scored, and the height and any barrier are unchecked.", "properties": {}}, "known_limit": "The work to part is the strained film's, while the metal's surface energy is the unstrained one. The contact angle, the cap on the work of adhesion and any interface energy therefore mix the two, and may be biased where the strain changes the film's area by over 5%, as it does in this cell. The size of that bias wasn't calculated.", "warnings": ["This face's ending names its highest atoms, or an ionic crystal's highest cation, which needn't make up its whole outer plane."], "work_of_adhesion_J_per_m2": 3.0, "work_to_part_J_per_m2": 4.52, "work_to_part_before_sides_relax_J_per_m2": 5.11, "work_to_part_by_PET_MAD_J_per_m2": 4.16, "given_back_as_sides_relax_J_per_m2": {"film": 0.42, "ceramic": 0.16}, "contact_angle_degrees": 0, "metal_surface_energy_J_per_m2": 1.5, "ceramic_surface_energy_mean_of_both_faces_J_per_m2": 2.55, "first_layer_above_highest_ceramic_atom_angstrom": 1.58, "first_layer_to_nearest_ceramic_atom": {"Sc–Ru": {"least_angstrom": 2.43, "mean_angstrom": 2.6, "film_atoms": 12, "film_atoms_near_the_least": 11, "near_means_within_angstrom": 0.35}, "Sc–Si": {"least_angstrom": 2.75, "mean_angstrom": 2.94, "film_atoms": 12, "film_atoms_near_the_least": 11, "near_means_within_angstrom": 0.35}}, "in_the_top_angstrom_of_a_cell_of_the_bare_face": "1 Ru and 1 Si", "area_angstrom2": 102.5, "film_principal_strains": [-0.0535, -0.0535], "angle_as_laid_between_film_shortest_in_plane_bond_and_face_shortest_repeat_degrees": 10.9, "k_mesh": [3, 3, 1], "crystals": ["RuSi is indexed in Pm-3m, with a = 2.908 Å, as DFT relaxed it. It started from the Materials Project's entry mp-381, which PET-MAD relaxed first."], "structure_relaxed_by_PET_MAD": {"cell_angstrom": [[-10.282, 3.562, 0.0], [2.056, -10.685, 0.0], [0.0, 0.0, 28.342]], "elements": ["Ru", "Ru", "Ru", "Ru", "Ru", "Ru", "Ru", "Si", "Si", "Si", "Si", "Si", "Si", "Si", "Ru", "Ru", "Ru", "Ru", "Ru", "Ru", "Ru", "Si", "Si", "Si", "Si", "Si", "Si", "Si", "Ru", "Ru", "Ru", "Ru", "Ru", "Ru", "Ru", "Si", "Si", "Si", "Si", "Si", "Si", "Si", "Ru", "Ru", "Ru", "Ru", "Ru", "Ru", "Ru", "Si", "Si", "Si", "Si", "Si", "Si", "Si", "Ru", "Ru", "Ru", "Ru", "Ru", "Ru", "Ru", "Si", "Si", "Si", "Si", "Si", "Si", "Si", "Sc", "Sc", "Sc", "Sc", "Sc", "Sc", "Sc", "Sc", "Sc", "Sc", "Sc", "Sc", "Sc", "Sc", "Sc", "Sc", "Sc", "Sc", "Sc", "Sc", "Sc", "Sc", "Sc", "Sc", "Sc", "Sc", "Sc", "Sc", "Sc", "Sc", "Sc", "Sc", "Sc", "Sc", "Sc", "Sc", "Sc", "Sc", "Sc", "Sc", "Sc", "Sc", "Sc", "Sc", "Sc", "Sc", "Sc", "Sc"], "positions_angstrom": [[-0.014, -9.552, 12.99], [-1.978, -6.04, 12.834], [-4.145, -2.36, 12.923], [-6.144, -5.938, 13.054], [-8.188, -2.314, 12.845], [-0.093, -2.362, 12.832], [-6.176, 1.226, 12.822], [-4.14, -7.1, 12.234], [-6.124, -3.571, 12.333], [-8.284, 0.048, 12.148], [0.082, -7.154, 12.199], [-2.082, -3.641, 12.169], [-4.133, -0.014, 12.183], [0.013, 0.044, 12.372], [-2.034, -8.348, 11.224], [-4.135, -4.757, 11.27], [-6.163, -1.177, 11.211], [-8.2, -4.784, 11.278], [0.001, -4.742, 11.205], [-2.084, -1.175, 11.221], [-8.24, 2.416, 11.252], [0.002, -9.514, 10.492], [-2.054, -5.957, 10.433], [-4.119, -2.36, 10.469], [-6.172, -5.937, 10.521], [-8.213, -2.379, 10.444], [-0.017, -2.355, 10.426], [-6.16, 1.19, 10.414], [-4.113, -7.116, 9.607], [-6.172, -3.575, 9.606], [-8.228, 0.02, 9.595], [0.026, -7.135, 9.608], [-2.077, -3.57, 9.602], [-4.114, -0.003, 9.563], [-0.001, 0.008, 9.589], [-2.056, -8.311, 8.771], [-4.113, -4.749, 8.771], [-6.169, -1.187, 8.771], [-8.225, -4.749, 8.771], [0.0, -4.749, 8.771], [-2.056, -1.187, 8.771], [-8.225, 2.374, 8.771], [0.0, -9.498, 7.965], [-2.056, -5.936, 7.965], [-4.113, -2.374, 7.965], [-6.169, -5.936, 7.965], [-8.225, -2.374, 7.965], [0.0, -2.374, 7.965], [-6.169, 1.187, 7.965], [-4.112, -7.124, 7.002], [-6.169, -3.562, 7.002], [-8.225, -0.0, 7.002], [0.0, -7.124, 7.002], [-2.056, -3.562, 7.002], [-4.112, -0.0, 7.002], [-10.282, 3.562, 7.002], [-2.056, -8.311, 6.351], [-4.112, -4.749, 6.351], [-6.169, -1.188, 6.351], [-8.225, -4.749, 6.351], [0.0, -4.749, 6.351], [-2.056, -1.188, 6.351], [-8.225, 2.374, 6.351], [0.0, -9.498, 5.5], [-2.056, -5.936, 5.5], [-4.112, -2.375, 5.5], [-6.169, -5.936, 5.5], [-8.225, -2.375, 5.5], [0.0, -2.375, 5.5], [-6.169, 1.187, 5.5], [-0.744, -7.628, 14.778], [-3.885, 0.104, 14.916], [-2.11, -2.265, 14.546], [-3.668, -4.98, 14.204], [-3.632, -8.008, 14.872], [-5.451, -2.996, 15.126], [-6.05, -6.029, 15.633], [-8.496, 2.073, 14.193], [-6.761, -0.66, 14.342], [-8.125, -4.393, 14.179], [1.346, -10.513, 15.132], [0.068, -4.678, 14.12], [-1.095, -5.827, 17.427], [-2.083, -8.857, 17.6], [-2.227, -0.647, 17.648], [-3.236, -3.548, 17.458], [-4.101, -6.492, 17.71], [-5.303, -1.1, 17.601], [-6.299, -4.093, 17.839], [-7.331, -7.209, 17.859], [-7.271, 1.252, 17.347], [-8.322, -1.887, 16.931], [1.003, -8.354, 17.501], [-0.035, -2.859, 17.072], [-0.77, -7.699, 20.25], [-3.855, 0.018, 20.25], [-1.799, -2.356, 20.25], [-2.827, -5.324, 20.25], [-3.855, -8.292, 20.25], [-4.883, -2.95, 20.25], [-5.911, -5.918, 20.25], [-8.996, 1.799, 20.25], [-6.94, -0.575, 20.25], [-7.968, -3.544, 20.25], [1.286, -10.073, 20.25], [0.258, -4.731, 20.25], [-1.113, -5.918, 22.842], [-2.141, -8.886, 22.842], [-2.141, -0.575, 22.842], [-3.17, -3.544, 22.842], [-4.198, -6.512, 22.842], [-5.226, -1.169, 22.842], [-6.254, -4.137, 22.842], [-7.282, -7.105, 22.842], [-7.282, 1.205, 22.842], [-8.31, -1.763, 22.842], [0.943, -8.292, 22.842], [-0.085, -2.95, 22.842]]}, "structure_relaxed_by_DFT": {"cell_angstrom": [[-10.282, 3.562, 0.0], [2.056, -10.685, 0.0], [0.0, 0.0, 28.342]], "elements": ["Ru", "Ru", "Ru", "Ru", "Ru", "Ru", "Ru", "Si", "Si", "Si", "Si", "Si", "Si", "Si", "Ru", "Ru", "Ru", "Ru", "Ru", "Ru", "Ru", "Si", "Si", "Si", "Si", "Si", "Si", "Si", "Ru", "Ru", "Ru", "Ru", "Ru", "Ru", "Ru", "Si", "Si", "Si", "Si", "Si", "Si", "Si", "Ru", "Ru", "Ru", "Ru", "Ru", "Ru", "Ru", "Si", "Si", "Si", "Si", "Si", "Si", "Si", "Ru", "Ru", "Ru", "Ru", "Ru", "Ru", "Ru", "Si", "Si", "Si", "Si", "Si", "Si", "Si", "Sc", "Sc", "Sc", "Sc", "Sc", "Sc", "Sc", "Sc", "Sc", "Sc", "Sc", "Sc", "Sc", "Sc", "Sc", "Sc", "Sc", "Sc", "Sc", "Sc", "Sc", "Sc", "Sc", "Sc", "Sc", "Sc", "Sc", "Sc", "Sc", "Sc", "Sc", "Sc", "Sc", "Sc", "Sc", "Sc", "Sc", "Sc", "Sc", "Sc", "Sc", "Sc", "Sc", "Sc", "Sc", "Sc", "Sc", "Sc"], "positions_angstrom": [[-0.021, -9.57, 12.98], [-1.974, -6.078, 12.79], [-4.164, -2.363, 12.906], [-6.131, -5.933, 13.081], [-8.177, -2.297, 12.816], [-0.109, -2.346, 12.799], [-6.124, 1.263, 12.805], [-4.152, -7.075, 12.221], [-6.134, -3.587, 12.278], [-8.269, 0.069, 12.134], [0.091, -7.165, 12.186], [-2.084, -3.654, 12.155], [-4.126, -0.026, 12.161], [0.028, 0.056, 12.348], [-2.023, -8.359, 11.164], [-4.128, -4.75, 11.262], [-6.152, -1.175, 11.196], [-8.205, -4.791, 11.277], [0.001, -4.74, 11.203], [-2.087, -1.162, 11.19], [-8.234, 2.42, 11.259], [0.006, -9.515, 10.468], [-2.051, -5.95, 10.399], [-4.116, -2.358, 10.449], [-6.169, -5.937, 10.518], [-8.216, -2.377, 10.421], [-0.01, -2.357, 10.401], [-6.16, 1.187, 10.395], [-4.119, -7.111, 9.621], [-6.178, -3.58, 9.627], [-8.227, 0.028, 9.616], [0.043, -7.131, 9.62], [-2.078, -3.572, 9.615], [-4.117, -0.012, 9.548], [0.009, 0.01, 9.597], [-2.056, -8.311, 8.771], [-4.113, -4.749, 8.771], [-6.169, -1.187, 8.771], [-8.225, -4.749, 8.771], [0.0, -4.749, 8.771], [-2.056, -1.187, 8.771], [-8.225, 2.374, 8.771], [0.0, -9.498, 7.965], [-2.056, -5.936, 7.965], [-4.113, -2.374, 7.965], [-6.169, -5.936, 7.965], [-8.225, -2.374, 7.965], [0.0, -2.374, 7.965], [-6.169, 1.187, 7.965], [-4.112, -7.124, 7.002], [-6.169, -3.562, 7.002], [-8.225, -0.0, 7.002], [0.0, -7.124, 7.002], [-2.056, -3.562, 7.002], [-4.112, -0.0, 7.002], [-10.282, 3.562, 7.002], [-2.056, -8.311, 6.351], [-4.112, -4.749, 6.351], [-6.169, -1.188, 6.351], [-8.225, -4.749, 6.351], [0.0, -4.749, 6.351], [-2.056, -1.188, 6.351], [-8.225, 2.374, 6.351], [0.0, -9.498, 5.5], [-2.056, -5.936, 5.5], [-4.112, -2.375, 5.5], [-6.169, -5.936, 5.5], [-8.225, -2.375, 5.5], [0.0, -2.375, 5.5], [-6.169, 1.187, 5.5], [-0.732, -7.621, 14.77], [-3.912, 0.126, 14.934], [-2.143, -2.215, 14.502], [-3.602, -4.981, 14.225], [-3.652, -7.961, 14.867], [-5.499, -3.01, 15.044], [-6.049, -6.02, 15.655], [-8.51, 2.063, 14.195], [-6.784, -0.613, 14.34], [-8.129, -4.377, 14.168], [1.349, -10.516, 15.088], [0.066, -4.664, 14.103], [-1.13, -5.779, 17.346], [-2.081, -8.846, 17.578], [-2.232, -0.666, 17.629], [-3.27, -3.54, 17.401], [-4.107, -6.501, 17.736], [-5.332, -1.117, 17.594], [-6.321, -4.094, 17.832], [-7.334, -7.241, 17.854], [-7.27, 1.217, 17.303], [-8.366, -1.938, 16.805], [0.982, -8.382, 17.472], [-0.007, -2.857, 16.925], [-0.776, -7.706, 20.21], [-3.861, 0.011, 20.21], [-1.805, -2.363, 20.21], [-2.833, -5.331, 20.21], [-3.861, -8.299, 20.21], [-4.889, -2.957, 20.21], [-5.917, -5.925, 20.21], [-9.002, 1.792, 20.21], [-6.946, -0.582, 20.21], [-7.974, -3.55, 20.21], [1.28, -10.08, 20.21], [0.252, -4.738, 20.21], [-1.119, -5.925, 22.803], [-2.147, -8.893, 22.803], [-2.147, -0.582, 22.803], [-3.176, -3.55, 22.803], [-4.204, -6.518, 22.803], [-5.232, -1.176, 22.803], [-6.26, -4.144, 22.803], [-7.288, -7.112, 22.803], [-7.288, 1.199, 22.803], [-8.316, -1.77, 22.803], [0.937, -8.299, 22.803], [-0.091, -2.957, 22.803]]}, "work_of_adhesion_is_capped": "The calculated work to part is larger than the metal's own work of cohesion, so the work of adhesion is the latter. The work to part is the interface's, and a margin of under about 0.1 J/m² doesn't settle which would break first.", "notes_on_the_results": {"warnings": ["The ceramic's top, from which the height is taken, is at its highest Ru, and 0.30 Å above the bare face's. Of the atoms in its outer 1 Å, 3 of 7 Ru have risen by 0.13 to 0.30 Å and 2 of 7 Si have risen by 0.13 to 0.20 Å. The rest have kept their heights within 0.1 Å.", "By PET-MAD's energies of known phases, these two would react, by 0.54 eV an atom. This is their contact before any new phase has grown."]}, "run_times": ["search of a film's placings with PET-MAD (118 atoms): 94 s on 16 vCPUs (AMD EPYC).", "r²SCAN+rVV10 relaxation of a slab, 5 runs (48 to 118 atoms): 51 to 1,020 s each on 16 vCPUs (AMD EPYC, Intel Xeon)."]}